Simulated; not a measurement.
{"formula": "MnRhAs", "space_group": "P4/nmm", "property": "magnetocrystalline anisotropy and orbital moments", "method": {"name": "r²SCAN with spin–orbit coupling, in the projected form, by second variation, summed by tetrahedra", "program": "dft", "known_error": "On 20 ferromagnetic metals in our tests, given their measured structures and orders, it had the measured easy direction for 16 and the anisotropy constant within a factor of two for 10, but another order can reverse its sign. r²SCAN has no unique form for spins that can tilt. On 60 random magnets with small cells, in the DFT code but with smearing, older PAW data and coarser k-meshes, the spin–orbit part in its multicollinear form, which we trust less, differed from the projected form's by a median of 21%, and had the other sign for 6. In the projected form, second variation came within 10% of self-consistent runs for 56 of the 58 of those that had both."}, "notes": ["The anisotropy is for 0 K, and includes the dipolar energy. We haven't tested the orbital moments against measurements.", "The remaining notes are on the crystal's structure and ground state.", "r²SCAN can give a metal moments that are too large, or that the real one lacks, and can choose the wrong order."], "structure": {"origin_choice": 2, "cell": {"a": 3.636, "c": 6.37}, "sites": [["Mn", "2a", 0.75, 0.25, 0], ["Rh", "2c", 0.25, 0.25, 0.36], ["As", "2c", 0.25, 0.25, 0.7339]], "relaxed_in": "r²SCAN", "starting_structure": "a guess, made by putting other elements into another crystal's structure, and relaxing or resizing it with learned potentials"}, "values": {"anisotropy_constant_MJ_per_m3": -2.33, "anisotropy_energy_meV_per_magnetic_atom": -0.61, "easy_plane_at_right_angles_to": "c", "direction_is_clear_of_the_k_point_error": true, "orbital_moments_μB": {"spins along c": {"Mn": 0.024, "Rh": 0.012, "As": 0.001}, "spins along a": {"Mn": 0.015, "Rh": 0.018, "As": 0.004}}}, "ground_state": {"method": "r²SCAN", "program": "dft", "energy_above_hull_meV_per_atom": 167, "magnetic_order": "antiferromagnetic"}, "notes_on_the_results": {"notes": ["In the calculated order, spins are parallel out to 5.75 Å, and opposed in all of the Mn–Mn pairs at 6.37 Å and in all at 6.87 Å. The real crystal's pattern can be another.", "Spin–orbit coupling is added to the collinear state by second variation. In r²SCAN the spin moments within atomic spheres are Mn ±2.93, Rh ±0.20, As ±0.08 μB.", "The spins lie in the plane at right angles to c. Along c they cost 0.61 meV per magnetic atom more, so K = −2.33 MJ/m³, to within about 0.09 from the k-points and how they are summed.", "In meV per magnetic atom, the energy along a less that along c is made of −0.42 from spin–orbit coupling in second variation with smearing, +0.00 from removing the smearing and −0.19 from the dipolar fields between the atoms (without a sample's shape). Half the change in each element's spin–orbit energy is Mn +0.08, Rh −0.37, As −0.10. That splits what two elements cause together equally between them, and would add up to the first part if second order were exact.", "Orbital moments are means over a site's atoms, projected on orthogonalised (Löwdin) atomic orbitals, in second variation, and positive where parallel to the atom's spin.", "The dipolar part is summed over the spin density of the run without spin–orbit coupling. It leaves out each atom's field on itself, taking an atom to be all the points that lie nearest to it. With touching spheres as the atoms, it would be −0.18 meV per magnetic atom, in place of −0.19.", "In its projected form, r²SCAN sees the spin density only along the direction that is being tested, so a tilt of the spins away from that direction has no exchange field.", "The finest k-mesh has 1,600 points. The directions' energies are summed on it by tetrahedra, which have no smearing but converge more slowly with the k-mesh. The density, the spin and orbital moments and the elements' shares have a Gaussian smearing of 0.1 eV. The PAW data and the cutoff, of 528 eV, are the defaults of the DFT code.", "The remaining notes are on the crystal's structure and ground state.", "The crystal lies 167 meV per atom above another structure of this formula, a measured one (COD 1008986) in space group P-62m."]}, "run_times": {"this_property": ["r²SCAN single point (12 atoms, 200 k-points, spin-polarised): 14 s on 4 vCPUs (Intel Xeon).", "NumPy and SciPy, dipolar sum over the spin density: 4 s on 4 vCPUs (Intel Xeon).", "r²SCAN single point with force-theorem magnetic anisotropy, continued from the converged state (12 atoms, 200 k-points, 1,600-point k-mesh for the non-self-consistent bands, spin-polarised): 2.9 min on 4 vCPUs (Intel Xeon).", "Together these used 13 vCPU-minutes."]}}